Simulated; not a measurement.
{"formula": "CaLa2Pt4Ge3", "space_group": "P-4m2", "property": "electric field gradients and quadrupole couplings", "method": {"name": "r²SCAN", "program": "dft", "known_error": "These runs use's own PAW data, which differ from the ground state's."}, "notes": ["The gradients are for atoms at rest. Vzz is the tensor's principal value of largest size. A coupling is the size of eQVzz/h, for the isotope's tabulated quadrupole moment Q (Stone, IAEA, INDC(NDS)-0833, 2021). A site's number counts its element's sites in the structure's order.", "Spin–orbit coupling is left out, which can move the gradients at and beside Pt. In our tests it moved some heavy elements' by next to nothing, and Bi's in Bi₂Se₃ by over half."], "caution": "Some of these results are doubtful; see the notes after them.", "values": {"sites": {"Ca": {"Vzz_1e21_V_per_m2": 3.35, "asymmetry": 0.0, "isotope": "43Ca", "quadrupole_coupling_size_MHz": 3.31, "highest_NQR_line_MHz": 0.709}, "La": {"Vzz_1e21_V_per_m2": 7.01, "asymmetry": 0.61, "isotope": "139La", "quadrupole_coupling_size_MHz": 34.9, "highest_NQR_line_MHz": 7.19}, "Pt1": {"Vzz_1e21_V_per_m2": 0.47, "asymmetry": 0.0, "Vzz_axis": "along c"}, "Pt2": {"Vzz_1e21_V_per_m2": -2.97, "asymmetry": 0.0, "Vzz_axis": "along c"}, "Pt3": {"Vzz_1e21_V_per_m2": 44.5, "asymmetry": 0.15, "Vzz_axis": "at right angles to c"}, "Ge1": {"Vzz_1e21_V_per_m2": 5.91, "asymmetry": 0.0, "isotope": "73Ge", "quadrupole_coupling_size_MHz": 28.0, "highest_NQR_line_MHz": 4.67}, "Ge2": {"Vzz_1e21_V_per_m2": -1.98, "asymmetry": 0.7, "isotope": "73Ge", "quadrupole_coupling_size_MHz": 9.41, "highest_NQR_line_MHz": 1.5}}}, "structure": {"cell": {"a": 4.36, "c": 10.923}, "sites": [["Ca", "1a", 0, 0, 0], ["La", "2g", 0, 0.5, 0.2706], ["Pt", "1c", 0.5, 0.5, 0.5], ["Pt", "1d", 0, 0, 0.5], ["Pt", "2g", 0, 0.5, 0.8446], ["Ge", "1b", 0.5, 0.5, 0], ["Ge", "2g", 0, 0.5, 0.6204]], "relaxed_in": "r²SCAN", "starting_structure": "a calculated one from the Alexandria database"}, "ground_state": {"method": "r²SCAN", "program": "dft", "energy_above_hull_meV_per_atom": 113, "magnetic_order": "none"}, "notes_on_the_results": {"notes": ["At Pt1, a coarser mesh of k-points changes the gradient by 8%.", "By Löwdin's projections in the DFT code, Pt1's d orbitals hold 9.00 electrons, and dxy + dx²−y² − (dxz + dyz)/2 − dz² is −0.01, with z along the axis of Vzz; Pt2's d orbitals hold 8.99 electrons, and dxy + dx²−y² − (dxz + dyz)/2 − dz² is +0.04, with z along the axis of Vzz; Pt3's d orbitals hold 9.04 electrons, and dxy + dx²−y² − (dxz + dyz)/2 − dz² is −0.06, with z along the axis of Vzz. These counts move charge from anions to cations, so they compare only between sites with like neighbours, and to about 0.03 electron. A positive imbalance makes Vzz more positive, but uneven p orbitals, which aren't counted, often outweigh it.", "The gradient at Pt1, Pt2 and Pt3 is what is left of large parts that cancel.", "At Ca, La, Ge1 and Ge2, a coarser mesh of k-points may change the gradient by up to a quarter, or by 0.04 × 10²¹ V/m² where it is small.", "We haven't compared a gradient at Pt1, Pt2 and Pt3 with measurement, so the known error doesn't cover it."]}, "run_times": {"this_property": ["r²SCAN single point with electric field gradients (10 atoms, 1,960 k-points): 92 s on 4 vCPUs (Intel Xeon).", "r²SCAN single point with electric field gradients on a coarser k-mesh as a check (10 atoms, 968 k-points): 2.8 min on 4 vCPUs (Intel Xeon).", "r²SCAN single point (10 atoms, 432 k-points): 70 s on 4 vCPUs (Intel Xeon).", "Together these used 22 vCPU-minutes."]}}